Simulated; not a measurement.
{"formula": "Ca2GeN2", "space_group": "Cmce", "property": "orbital make-up of the electronic states", "method": {"name": "r²SCAN, with Löwdin's projections of the states", "program": "our DFT code", "known_error": "In our tests on 61 crystals, our DFT code and VASP agreed within 0.05 eV on a centre and 1 point on a share nine times in ten, but another choice of orbitals often changes a share by 10 to 60% of itself, and typically moves a centre by 0.1 eV, or by 0.3 for an early metal's d and 0.7 for a metal's p."}, "notes": ["Our DFT code projects the states on free atoms' orbitals, made orthogonal by Löwdin's method, and our own script averages over energy, so counts and shares are approximate.", "A shell's centre is the mean energy of the middle 80% of its filled states, over all its element's atoms, and its marks are the means around their 10% and 90% points. Its count includes its share of the bonds, so a formally empty shell has one too.", "What a shell has below the lowest energy that is counted, as in the 2s bands of N, O and F, is left out, so its count can be short.", "Energies are from the Fermi level, and states are counted down to −12 eV, or −17 for Ge 4s. A shell may have gaps between its marks, so its centre is a mean and needn't be a level. Weight in a distant band can pull a mark far out, and the centre too.", "Densities of states are of both spins, and are converged to about 5%, except beside narrow peaks and in dips. Those at the Fermi level are averaged over about 0.1 eV, so beside a steep edge they take in its tail.", "The rest of the states lies in shells that aren't named, such as most elements' outer s, or in no orbital, as between the atoms. Most metals' empty p shells aren't projected on, so their neighbours' counts and shares take in part of that weight.", "The empty d shell of Ca is projected on for the shares, and not for the counts.", "The d shell of Ca is wide enough to take in part of the neighbours' states, so its weight at the Fermi level can be too high."], "caution": "The crystal's structure or ground state is in some doubt; see the notes after the results.", "structure": {"cell": {"a": 5.025, "b": 10.839, "c": 11.519}, "sites": [["Ca", "8f", 0, 0.045, 0.1409], ["Ca", "8f", 0, 0.1424, 0.5536], ["Ge", "8f", 0, 0.2397, 0.3154], ["N", "8f", 0, 0.0721, 0.3573], ["N", "8f", 0, 0.157, 0.9429]], "relaxed_in": "r²SCAN", "starting_structure": "a guess, made by putting other elements into another crystal's structure, and relaxing or resizing it with learned potentials"}, "values": {"filled_shells": {"Ge 4s": {"electrons_per_atom": 1.3, "centre_eV": -9.05, "lower_mark_eV": -15.1, "upper_mark_eV": -3.3}, "Ge 4p": {"electrons_per_atom": 2.1, "centre_eV": -3.67, "lower_mark_eV": -6.5, "upper_mark_eV": -1.3}, "N 2p": {"electrons_per_atom": 4.6, "centre_eV": -2.62, "lower_mark_eV": -4.9, "upper_mark_eV": -1.4}}, "states_at_the_fermi_level_per_eV_per_atom": 0.037, "mean_states_per_eV_per_atom_in_ranges_from_the_fermi_level": {"−1.5 to 0 eV": 0.22, "−0.3 to 0 eV": 0.058, "0 to 0.3 eV": 0.049, "0 to 1.5 eV": 0.063}, "shares_at_the_fermi_level_percent": {"N 2p": 41, "Ge 4p": 29, "Ca 3d": 17, "Ge 4s": 7, "the rest": 6}, "states_at_the_fermi_level_per_eV_per_atom_of_its_element": {"Ca 3d": 0.016, "Ge 4s": 0.014, "Ge 4p": 0.054, "N 2p": 0.039}}, "ground_state": {"method": "r²SCAN", "program": "our DFT code", "energy_above_hull_meV_per_atom": 6, "magnetic_order": "none"}, "notes_on_the_results": {"notes": ["Within 1.5 eV of the Fermi level the density of states, per eV and atom and averaged over about 0.1 eV, is highest (0.92) at the lower end of that range. Within 1.5 eV of the Fermi level it is lowest (0.026) at +0.05 eV.", "The remaining notes are on the crystal's structure and ground state.", "The crystal lies 6 meV per atom above another structure of this formula, one from the Materials Project in space group P4_2/mbc.", "The ground state's bands, in r²SCAN, touch or overlap only slightly, and that functional can close a real gap."]}, "run_times": {"this_property": ["Our DFT code, r²SCAN single point with density of states, 2 runs (20 atoms, 192 k-points, 1,350-point k-mesh for the density of states): 46 to 55 s each on 16 vCPUs (AMD EPYC).", "Of these, the runs added for the analysis of the shells (methods run: r²SCAN) used 15 vCPU-minutes.", "Of these, the runs added for the analysis of the Fermi level (methods run: r²SCAN) used 12 vCPU-minutes.", "A calculation may also rest on runs that weren't added for it."]}}